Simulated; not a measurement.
{"formula": "MgCl2·10H2O", "space_group": "C2/m", "property": "band gap under pressure", "method": {"name": "r²SCAN+rVV10, from cells of slightly less and more volume with the shape and atoms relaxed, at 0 K", "program": "dft", "known_error": "In our tests of r²SCAN on nine mostly stiff crystals without moments, the gap's dE/d ln V was on average 1.0 eV from the measured one and its dE/dP 7 meV per GPa, though a soft crystal's error per GPa can be many times that."}, "notes": ["Its molecules, chains or layers are only weakly bound to one another, so the modulus, and any slope per GPa, is rough.", "The remaining notes are on the crystal's structure and ground state.", "In a crystal of molecules, the gap in r²SCAN+rVV10 was typically 35 to 45% narrower than by G₀W₀ in our tests."], "caution": "Some of these results are doubtful; see the notes after them.", "values": {"gap_slope_with_pressure_meV_per_GPa": 186, "gap_slope_with_log_volume_eV": -3.92, "least_direct_gap_slope_with_log_volume_eV": -3.44, "hydrostatic_bulk_modulus_GPa": 21.1}, "structure": {"cell": {"a": 10.521, "b": 7.475, "c": 7.856, "beta": 117.05}, "sites": [["Mg", "2a", 0, 0, 0], ["O", "4h", 0, 0.2428, 0.5], ["O", "4i", 0.0614, 0, 0.7861], ["O", "4i", 0.3903, 0, 0.0843], ["O", "8j", 0.1547, 0.1963, 0.1296], ["H", "4i", 0.3163, 0, 0.126], ["H", "4i", 0.4825, 0, 0.1989], ["H", "8j", 0.0472, 0.1016, 0.7], ["H", "8j", 0.0739, 0.3223, 0.4993], ["H", "8j", 0.1435, 0.3063, 0.0548], ["H", "8j", 0.1825, 0.2379, 0.2588], ["Cl", "4i", 0.296, 0, 0.5585]], "relaxed_in": "r²SCAN+rVV10", "starting_structure": "a calculated one from the Materials Cloud three-dimensional crystals database, as copied in the data set Massive Atomic Diversity"}, "ground_state": {"method": "r²SCAN+rVV10", "program": "dft", "energy_above_hull_meV_per_atom": 1, "band_gap_eV": 5.59, "magnetic_order": "none"}, "notes_on_the_results": {"notes": ["With 2% less and more volume (steps of 0.02 in ln V), and the shape and atoms relaxed, the pressure changes by +0.45 and −0.39 GPa, which is a bulk modulus of 21.1 GPa. Each 1% of volume changes a by 0.51%, b by 0.27% and c by 0.21%, and the angles too.", "The r²SCAN+rVV10 gap changes by +79 meV when squeezed and by −78 meV when stretched, so dE/d ln V is −3.92 eV and dE/dP is 186.0 meV per GPa.", "The least direct gap changes by +70 meV when squeezed and by −67 meV when stretched, so its dE/d ln V is −3.44 eV and its dE/dP is 163.2 meV per GPa.", "Its elastic constants didn't settle whether the structure is mechanically stable, and these results are for it with its symmetry kept."]}, "run_times": {"this_property": ["r²SCAN+rVV10 relaxation in a fixed cell, 9 runs (33 atoms, 144 k-points): from 13 s (1 step) to 31 s (6 steps) on 16 vCPUs, summing to 3.5 min.", "r²SCAN+rVV10 single point with band energies, 3 runs (33 atoms, 36 k-points, bands at 58 k-points): 12 to 16 s each on 16 vCPUs (Intel Xeon), summing to 40 s.", "Together these used 66 vCPU-minutes."]}}